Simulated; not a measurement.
{"formula": "Y2MnIr4Ge3", "space_group": "P-4m2", "property": "plasma frequency and Fermi velocity", "method": {"name": "r²SCAN", "program": "The DFT code and BoltzTraP2 26.3.1", "known_error": "In our tests on 28 metals, its plasma frequencies missed the measured ones by 13% in the median and were mostly too high, most of all in the magnets Fe and FeSn, at 1.7 and 2.6 times the measured."}, "notes": ["BoltzTraP2 interpolated the bands from 1066 irreducible k-points. The sums over the Fermi surface are at 300 K, without spin–orbit coupling. The plasma frequency is Drude's, unscreened. All electrons are taken to have one mean free path λ, which isn't calculated. Correlations that make electrons heavier are left out.", "These are the figures of the magnetic order that is given, and can change much with that order.", "The remaining notes are on the crystal's structure and ground state.", "r²SCAN can give a metal moments that are too large, or that the real one lacks, and can choose the wrong order."], "values": {"plasma_frequency_eV": 2.18, "rms_fermi_velocity_1e5_m_per_s": 2.51, "resistivity_times_mean_free_path_1e-16_ohm_m2": 31.9, "lowest_plasma_frequency_eV": 1.78, "highest_plasma_frequency_eV": 2.35, "resistivity_times_mean_free_path_along_best_axis_1e-16_ohm_m2": 28.2, "resistivity_times_mean_free_path_along_worst_axis_1e-16_ohm_m2": 42.9}, "structure": {"cell": {"a": 4.133, "c": 10.348}, "sites": [["Y", "2g", 0, 0.5, 0.2557], ["Mn", "1a", 0, 0, 0], ["Ir", "1c", 0.5, 0.5, 0.5], ["Ir", "1d", 0, 0, 0.5], ["Ir", "2g", 0, 0.5, 0.865], ["Ge", "1b", 0.5, 0.5, 0], ["Ge", "2g", 0, 0.5, 0.6316]], "relaxed_in": "r²SCAN", "starting_structure": "a calculated one from the Alexandria database"}, "ground_state": {"method": "r²SCAN", "program": "dft", "energy_above_hull_meV_per_atom": 39, "magnetic_order": "antiferromagnetic"}, "notes_on_the_results": {"notes": ["The plasma frequency is 2.35 eV in the ab plane and 1.78 along c, with a root mean square of 2.18. On their own k-mesh, these sums have 0.51 states per eV and atom at the Fermi level.", "The resistivity times λ is 28.2 × 10⁻¹⁶ Ω m² in the ab plane and 42.9 along c, with a harmonic mean of 31.9."]}, "run_times": {"this_property": ["r²SCAN single point with band energies, 11 runs (20 atoms, 243 k-points, spin-polarised): from 43 s (bands at 30 k-points) to 6.5 min (bands at 387 k-points) on 16 vCPUs, summing to 37 min.", "BoltzTraP2, band interpolation and Boltzmann transport, 5 runs (20 atoms, 16 bands): from 4 s (30 irreducible k-points) to 13 s (1,066 irreducible k-points) on 4 vCPUs (Intel Xeon), summing to 30 s.", "Together these used 10 vCPU-hours."]}}